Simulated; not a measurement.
{"formula": "NaPuCl5", "space_group": "C2/c", "property": "band gap", "method": {"name": "HSE06, without phonons or spin–orbit coupling", "program": "dft", "known_error": "We have no test on such magnets, and in our tests on four magnetic dioxides of actinides HSE06 missed the measured gap by 0.3 eV on average."}, "notes": ["The least direct gap is taken within one spin.", "HSE06's band edges were sought on its k-mesh, at points where the ground state's bands lie at or near their edges, and where its own levels pointed to a narrower gap. So a place that symmetry doesn't fix is usually taken from those bands, and is only rough.", "Spin–orbit coupling, which is left out, splits a partly filled f shell, and may change this gap markedly.", "Coordinates of k are in the reciprocal axes of the conventional cell.", "The remaining notes are on the crystal's structure and ground state.", "A partly filled 5f shell has several states in r²SCAN, and a calculation can end in one that is up to 0.1 eV per atom above the lowest, with another gap and another ranking of the magnetic orders.", "r²SCAN puts the filled 5f levels of plutonium too high and the empty ones too low, so the real gap may be much wider than r²SCAN's, as it was by 1.5 to 2 eV in our tests of three dioxides.", "r²SCAN+rVV10 can choose the wrong magnetic order, or give one to a crystal that really has none."], "caution": "The crystal's structure or ground state is in some doubt; see the notes after the results.", "values": {"band_gap_eV": 2.37, "gap_type": "indirect, but nearly direct", "valence_top_at": "near k = (0, 0.67, 0)", "conduction_bottom_at": "zone-boundary point k = (0, 1, 0)", "least_direct_gap_eV": 2.38, "least_direct_gap_at": "zone-boundary point k = (0, 1, 0)", "band_gap_with_spin_orbit_eV": null}, "structure": {"cell": {"a": 8.577, "b": 11.069, "c": 8.037, "beta": 94.57}, "sites": [["Na", "4a", 0, 0, 0], ["Pu", "4e", 0, 0.416, 0.25], ["Cl", "4e", 0, 0.1801, 0.25], ["Cl", "8f", 0.0617, 0.3737, 0.5736], ["Cl", "8f", 0.2007, 0.1011, 0.7776]], "relaxed_in": "r²SCAN+rVV10", "starting_structure": "a calculated one from the Alexandria database"}, "ground_state": {"method": "r²SCAN+rVV10", "program": "dft", "energy_above_hull_meV_per_atom": 22, "band_gap_eV": 0.97, "band_gap_with_spin_orbit_eV": 0.99, "magnetic_order": "ferromagnetic", "kind_of_order_is_decided_in_this_method": false}, "notes_on_the_results": {"notes": ["At their nearest, the two edges' k-points lie 0.19 Å⁻¹ apart.", "Both edges belong to the majority spin.", "HSE06 with spin–orbit coupling isn't set up here for magnets. The change that the coupling makes in r²SCAN+rVV10 would leave a gap of 2.39 eV, but what it does to this partly filled shell there needn't hold in HSE06.", "The remaining notes are on the crystal's structure and ground state.", "The ground state's moments on plutonium are the spins alone, without the orbital moments that spin–orbit coupling brings. The real moments on plutonium, and their order, may be quite different, or they may vanish.", "The magnetic order is undecided, since the lowest states are too close to rank with confidence.", "The gap depends on the order: in r²SCAN+rVV10 and on the same k-points, another state, with opposed spins and no net moment, has a gap that is 0.06 eV wider."]}, "run_times": {"this_property": ["HSE06 single point with band energies, 2 runs (14 atoms, 3×3×3 k-mesh, bands at 5 k-points, spin-polarised): 8.5 to 8.8 min each on 16 vCPUs (Intel Xeon).", "PBEsol+U single point, 2 runs (14 atoms, 8 k-points, spin-polarised): 35 s to 2.9 min each on 4 vCPUs (Intel Xeon).", "PBEsol+U search for the lowest filling of the orbitals (14 atoms, 8 k-points, spin-polarised, light settings): 3.1 min on 4 vCPUs (Intel Xeon).", "Together these used 5.1 vCPU-hours."]}}